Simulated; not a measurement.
{"material": "Im-3m W(110) on P4₂/n Zr₃Si(110)", "family": "joints between two conductors", "design": {"substrate": "Zr3Si", "film": "W", "fit": 1}, "method": "One abrupt interface between two stoichiometric slabs in vacuum, at 0 K, with the film strained to the substrate. Indices are on the axes of each space group's standard setting. Each crystal was relaxed beforehand in r²SCAN+rVV10 in VASP. The learned potential PET-MAD ranked its faces and endings, and with D3 chose the arrangement, and but for magnetic metals and some other magnets set the film's thinning and inner displacements and each slab's far face, which DFT holds as they are. r²SCAN+rVV10 in our DFT code (PAW, 480 eV, dipole correction) relaxed up to 6 Å on each side of the interface, and the same atoms of each slab alone, for up to three pairs of endings. The values are those of the pair with the highest work of separation less the cost of its two cuts, which is the potential's less what the bare slabs gain in DFT.", "check_against_measurements": {"summary": "The works were compared with published values for 30 pairs. The 6 pairs of solid elements, whose values rest on estimated surface energies, were 0.27 J/m² off (root mean square), but the 24 of a metal on a carbide, nitride or boride, mostly measured as liquid drops and then raised by 28% (the median by which the solid metals' calculated surface energies exceed their liquids' measured surface tensions), were 1.3 J/m² too high on average, and their differences hardly beat predicting none (1.15 against 1.26 J/m²). The work functions of 41 faces, nearly all of elements, were 0.31 eV off, and 0.11 eV too low on average. Works between other compounds, and the distance, are unchecked. About a fifth of the library was added after this comparison: most of its magnets, ordered alloys and semimetals, every crystal of over 24 atoms, and those with Pr, Nd or a noble gas.", "properties": {"work of separation": {"bar": "missed, with an error in a change of 1.18 J/m², against a bar of 0.45 and 1.44 for predicting no change", "least_change_taken_as_resolved": "1.45 J/m²"}, "contact potential": {"bar": "missed, with an error in a change of 0.41 eV, against a bar of 0.30 and 0.82 for predicting no change", "least_change_taken_as_resolved": "0.45 eV"}}}, "warnings": ["Only those faces of Zr₃Si that have small cells were tried, so it may have one of lower energy.", "Nothing tests how far the two crystals would react in time, or whether this interface could be grown. Other faces, endings or oxygen contents can give very different values."], "substrate": {"formula": "Zr3Si", "space_group": "P4_2/n", "lattice_lengths_A": [11.0, 11.0, 5.432], "face": "(110)", "cells_in_the_ending": 1, "outer_planes_before_relaxing": "Zr₂, Si₂ at 0.5 Å, Zr₂Si₂ at 1.1 Å, Zr₄ at 1.6 Å", "on_the_relaxed_bare_face": "each element's outermost atom lies at a depth of 0.0 Å for Zr and 0.3 Å for Si", "bare_work_function_eV": 3.61}, "film": {"formula": "W", "space_group": "Im-3m", "lattice_lengths_A": [3.159, 3.159, 3.159], "face": "(110)", "cells_in_the_ending": 1, "outer_planes_before_relaxing": "W, W at 2.2 Å", "note": "The lattice lengths are the unstrained crystal's, and the bare levels the strained film's.", "bare_work_function_eV": 4.99}, "fit": "12 cells of W(110) on 1 of Zr₃Si(110), with [1-1-1] along [001], in 84.5 Å² and 136 atoms; the film is strained by +0.5% and −0.7% in the plane and +0.2% along its normal", "values": {"work_of_separation_J_per_m2": 4.69, "shortest_distance_across_A": 2.45, "contact_potential_eV": 1.38}, "standard_errors": {"work_of_separation_J_per_m2": 0.1, "contact_potential_eV": 0.09, "shortest_distance_across_A": 0.08}, "definitions": {"work_of_separation_J_per_m2": "The energy to part the interface into two relaxed slabs, with the film still strained.", "shortest_distance_across_A": "The shortest distance between an atom of the substrate and one of the film.", "contact_potential_eV": "The film's work function less the substrate's, on the bare faces that join.", "standard_errors": "Rough allowances for tied endings, a field in a slab, charge in r²SCAN's bands or a semimetal's gap on the k-mesh. They aren't statistical, and leave out the method's own error."}, "search": ["the learned potential PET-MAD, with D3's dispersion, relaxed 30 placings of 3 pairs of endings, and has a work of separation of 4.94 J/m² for this one", "Zr₃Si ends, before relaxing and in one cell of its face, in Zr₂, Si₂ at 0.5 Å, Zr₂Si₂ at 1.1 Å, Zr₄ at 1.6 Å"], "other_endings": ["in the same DFT with Zr₃Si ending in Zr₄, Zr₄ at 0.5 Å, Zr₂ at 1.8 Å, Si₂ at 2.3 Å, which ranks 0.20 J/m² behind: contact potential +1.20 eV and work of separation 4.49 J/m², with a bare work function of 3.78 eV for Zr₃Si and W–Zr nearest across (its joined cell's furthest atom, of Zr, moved 0.34 Å)", "in the same DFT with Zr₃Si ending in Zr₄, Zr₂Si₂ at 0.5 Å, Si₂ at 1.1 Å, Zr₂ at 1.6 Å, which ranks 0.40 J/m² behind: contact potential +1.56 eV and work of separation 4.35 J/m², with a bare work function of 3.43 eV for Zr₃Si and W–Si nearest across (its joined cell's furthest atom, of Zr, moved 0.52 Å)", "another pair of endings ties with the first, in this ranking or in the potential's alone, so its values could have come first"], "bonding": "shortest distance across 2.45 Å (W–Si, the film's atom first); contacts within 1.17 times their covalent radii and 0.7 Å of both atoms' shortest: W–Si 17.7 per nm² at 2.45–3.06 Å, W–Zr 26.0 per nm² at 2.76–3.27 Å", "structure": {"cell_A": [[5.432, 0.0, 0.0], [0.0, 15.557, 0.0], [0.0, 0.0, 40.32]], "symbols": "Zr Zr Zr Zr Zr Zr Zr Zr Zr Zr Si Si Zr Zr Si Si Zr Zr Zr Zr Zr Zr Zr Zr Si Si Zr Zr Si Si Zr Zr Zr Zr Zr Zr Zr Zr Zr Zr Zr Zr Si Si Zr Zr Si Si Zr Zr Zr Zr Zr Zr Zr Zr Si Si Zr Zr Si Si Zr Zr W W W W W W W W W W W W W W W W W W W W W W W W W W W W W W W W W W W W W W W W W W W W W W W W W W W W W W W W W W W W W W W W W W W W W W W W", "substrate_atoms": 64, "positions_from_the_learned_potential_A": [[2.83, 0.61, 6.79], [5.3, 8.4, 6.79], [0.41, 2.33, 7.04], [2.29, 10.09, 7.04], [2.7, 13.14, 7.46], [0.0, 5.36, 7.47], [0.06, 14.84, 7.3], [2.65, 7.06, 7.3], [5.31, 11.47, 8.41], [2.83, 3.68, 8.41], [3.85, 9.04, 8.99], [4.29, 1.26, 8.99], [1.17, 8.63, 9.63], [1.54, 0.86, 9.63], [1.16, 13.63, 9.65], [1.55, 5.85, 9.65], [3.96, 14.28, 10.04], [4.18, 6.5, 10.04], [2.67, 11.37, 10.08], [0.04, 3.6, 10.09], [0.05, 11.95, 11.73], [2.66, 4.18, 11.73], [4.23, 9.07, 11.78], [3.92, 1.29, 11.78], [1.56, 9.7, 12.19], [1.15, 1.92, 12.19], [1.51, 14.7, 12.21], [1.21, 6.92, 12.21], [4.28, 14.29, 12.85], [3.87, 6.51, 12.85], [2.9, 11.87, 13.33], [5.25, 4.09, 13.33], [2.77, 8.59, 14.52], [5.38, 0.81, 14.52], [0.18, 10.19, 14.61], [2.54, 2.41, 14.61], [2.54, 5.37, 15.01], [0.18, 13.15, 15.01], [5.38, 6.97, 15.1], [2.77, 14.74, 15.1], [5.27, 3.71, 16.3], [2.83, 11.48, 16.26], [3.92, 1.24, 16.81], [4.24, 9.01, 16.82], [1.25, 0.9, 17.56], [1.5, 8.74, 17.62], [1.16, 5.92, 17.4], [1.55, 13.67, 17.41], [3.92, 6.48, 17.86], [4.19, 14.27, 17.84], [2.61, 3.59, 17.58], [0.04, 11.4, 17.52], [0.07, 4.1, 19.72], [2.7, 11.85, 19.62], [4.18, 1.29, 19.69], [4.27, 9.08, 19.71], [1.5, 1.65, 20.31], [1.63, 9.42, 20.41], [1.31, 6.83, 19.97], [1.17, 14.6, 19.96], [3.99, 6.6, 20.55], [3.82, 14.32, 20.53], [2.84, 4.12, 20.26], [5.4, 11.91, 20.24], [1.89, 1.52, 33.53], [0.98, 2.82, 31.38], [1.88, 1.52, 29.15], [0.98, 2.81, 26.91], [1.87, 1.52, 24.67], [0.96, 2.83, 22.47], [0.98, 14.48, 33.53], [0.07, 0.22, 31.38], [0.98, 14.49, 29.15], [0.07, 0.22, 26.9], [0.99, 14.5, 24.66], [0.05, 0.25, 22.38], [0.08, 11.89, 33.53], [4.6, 13.19, 31.38], [0.07, 11.89, 29.15], [4.6, 13.19, 26.91], [0.07, 11.89, 24.7], [4.62, 13.17, 22.54], [4.6, 1.52, 33.53], [3.7, 2.82, 31.38], [4.6, 1.52, 29.15], [3.69, 2.81, 26.91], [4.59, 1.51, 24.65], [3.71, 2.79, 22.47], [3.7, 14.48, 33.53], [2.79, 0.22, 31.38], [3.69, 14.49, 29.15], [2.79, 0.22, 26.9], [3.7, 14.49, 24.67], [2.76, 0.25, 22.39], [2.79, 11.89, 33.53], [1.89, 13.19, 31.38], [2.79, 11.89, 29.15], [1.89, 13.19, 26.91], [2.78, 11.89, 24.68], [1.92, 13.2, 22.42], [1.89, 9.3, 33.53], [0.98, 10.6, 31.38], [1.88, 9.3, 29.15], [0.98, 10.59, 26.91], [1.87, 9.3, 24.67], [0.95, 10.61, 22.5], [0.98, 6.7, 33.53], [0.07, 8.0, 31.38], [0.98, 6.71, 29.15], [0.08, 8.01, 26.91], [1.0, 6.72, 24.67], [0.07, 8.01, 22.38], [0.08, 4.11, 33.53], [4.6, 5.41, 31.38], [0.07, 4.11, 29.15], [4.61, 5.41, 26.92], [0.09, 4.11, 24.71], [4.68, 5.36, 22.53], [4.6, 9.3, 33.53], [3.7, 10.6, 31.38], [4.6, 9.3, 29.15], [3.69, 10.59, 26.91], [4.59, 9.29, 24.66], [3.64, 10.57, 22.41], [3.7, 6.7, 33.53], [2.79, 8.0, 31.38], [3.69, 6.71, 29.15], [2.79, 8.01, 26.91], [3.72, 6.71, 24.69], [2.8, 8.03, 22.42], [2.79, 4.11, 33.53], [1.89, 5.41, 31.38], [2.79, 4.11, 29.15], [1.89, 5.41, 26.92], [2.8, 4.11, 24.71], [1.92, 5.42, 22.49]], "relaxed_positions_A": [[2.83, 0.61, 6.79], [5.3, 8.4, 6.79], [0.41, 2.33, 7.04], [2.29, 10.09, 7.04], [2.7, 13.14, 7.46], [0.0, 5.36, 7.47], [0.06, 14.84, 7.3], [2.65, 7.06, 7.3], [5.31, 11.47, 8.41], [2.83, 3.68, 8.41], [3.85, 9.04, 8.99], [4.29, 1.26, 8.99], [1.17, 8.63, 9.63], [1.54, 0.86, 9.63], [1.16, 13.63, 9.65], [1.55, 5.85, 9.65], [3.96, 14.28, 10.04], [4.18, 6.5, 10.04], [2.67, 11.37, 10.08], [0.04, 3.6, 10.09], [0.05, 11.95, 11.73], [2.66, 4.18, 11.73], [4.23, 9.07, 11.78], [3.92, 1.29, 11.78], [1.56, 9.7, 12.19], [1.15, 1.92, 12.19], [1.51, 14.7, 12.21], [1.21, 6.92, 12.21], [4.28, 14.29, 12.85], [3.87, 6.51, 12.85], [2.9, 11.87, 13.33], [5.25, 4.09, 13.33], [2.77, 8.59, 14.52], [5.38, 0.81, 14.52], [0.18, 10.19, 14.61], [2.54, 2.41, 14.61], [2.54, 5.37, 15.01], [0.18, 13.15, 15.01], [5.38, 6.97, 15.1], [2.77, 14.74, 15.1], [5.28, 3.69, 16.32], [2.87, 11.48, 16.3], [3.93, 1.23, 16.82], [4.26, 8.99, 16.82], [1.27, 0.9, 17.54], [1.51, 8.74, 17.6], [1.16, 5.89, 17.44], [1.54, 13.64, 17.48], [3.92, 6.46, 17.84], [4.21, 14.25, 17.83], [2.67, 3.59, 17.56], [0.02, 11.37, 17.49], [0.06, 4.14, 19.8], [2.75, 11.9, 19.73], [4.24, 1.35, 19.72], [4.29, 9.12, 19.73], [1.57, 1.68, 20.34], [1.64, 9.45, 20.41], [1.28, 6.87, 19.99], [1.18, 14.65, 20.01], [3.97, 6.63, 20.53], [3.85, 14.38, 20.52], [2.82, 4.15, 20.21], [5.45, 11.94, 20.15], [1.88, 1.54, 33.54], [0.98, 2.84, 31.39], [1.88, 1.54, 29.16], [0.98, 2.84, 26.92], [1.87, 1.54, 24.68], [0.94, 2.85, 22.48], [0.98, 14.5, 33.54], [0.07, 0.25, 31.39], [0.98, 14.51, 29.16], [0.07, 0.24, 26.92], [0.98, 14.52, 24.67], [0.05, 0.27, 22.4], [0.07, 11.91, 33.54], [4.6, 13.21, 31.39], [0.07, 11.91, 29.16], [4.6, 13.21, 26.92], [0.07, 11.91, 24.71], [4.64, 13.19, 22.53], [4.6, 1.54, 33.54], [3.69, 2.84, 31.39], [4.6, 1.54, 29.16], [3.69, 2.84, 26.92], [4.59, 1.54, 24.67], [3.69, 2.81, 22.46], [3.7, 14.5, 33.54], [2.79, 0.25, 31.39], [3.69, 14.51, 29.16], [2.79, 0.25, 26.91], [3.7, 14.52, 24.69], [2.77, 0.27, 22.42], [2.79, 11.91, 33.54], [1.88, 13.21, 31.39], [2.79, 11.91, 29.16], [1.88, 13.21, 26.92], [2.78, 11.91, 24.68], [1.93, 13.22, 22.44], [1.88, 9.32, 33.54], [0.98, 10.62, 31.39], [1.88, 9.32, 29.16], [0.98, 10.62, 26.92], [1.87, 9.33, 24.68], [0.94, 10.63, 22.5], [0.98, 6.72, 33.54], [0.07, 8.02, 31.39], [0.98, 6.73, 29.16], [0.07, 8.03, 26.92], [0.99, 6.74, 24.68], [0.07, 8.04, 22.4], [0.07, 4.13, 33.54], [4.6, 5.43, 31.39], [0.07, 4.14, 29.16], [4.6, 5.43, 26.92], [0.08, 4.13, 24.71], [4.67, 5.4, 22.54], [4.6, 9.32, 33.54], [3.69, 10.62, 31.39], [4.6, 9.32, 29.16], [3.69, 10.62, 26.92], [4.59, 9.32, 24.67], [3.65, 10.6, 22.41], [3.7, 6.72, 33.54], [2.79, 8.02, 31.39], [3.69, 6.73, 29.16], [2.79, 8.03, 26.92], [3.71, 6.74, 24.7], [2.79, 8.05, 22.44], [2.79, 4.13, 33.54], [1.88, 5.43, 31.39], [2.79, 4.14, 29.16], [1.88, 5.43, 26.92], [2.79, 4.13, 24.7], [1.92, 5.45, 22.48]], "largest_force_eV_per_A": 0.067}, "run_times": ["structure search with the learned potential PET-MAD and D3 (136 atoms): 230 s on 16 vCPUs (AMD EPYC).", "r²SCAN+rVV10 relaxation of a slab in our DFT code, 7 runs (64 to 136 atoms): 77 to 1,276 s each on 16 vCPUs (AMD EPYC).", "r²SCAN+rVV10 single point of a slab in our DFT code, 7 runs (64 to 136 atoms): 61 to 447 s each on 16 vCPUs (AMD EPYC, Intel Xeon)."]}